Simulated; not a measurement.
{"material": "amorphous C₃₉Si₃₃N₂₈ at 3.075 g/cm³", "family": "covalent amorphous films", "design": {"base": "Si", "second": "N", "second_percent": 28, "third": "C", "third_percent": 39, "fourth": null, "fourth_percent": 0, "packing": 103}, "nominal_atomic_percent": {"C": 39.0, "N": 28.0, "Si": 33.0}, "method": "One cell of this glass, which learned potentials quenched from the melt and DFT then relaxed. One cell's values scatter about the glass's. Springs hindered gas molecules from forming while it was hot, and where there is Si they also hinder any O from bonding to C or H. The density is an input. So fast a quench leaves far more dangling bonds than a real film has, and the composition may really crystallise or unmix. VASP then calculated the cells in r²SCAN+rVV10 at one k-point, without spin. A cell counts as relaxed if no force is over 0.15 eV/Å. A learned potential proposes how the ions follow a strain or a field, and directions in which it slides are pinned. That can leave one cell's modulus a fifth too high. The moduli are Voigt's averages, an upper bound. Neighbours are counted within 0.4 Å of the sum of their covalent radii but not across four-membered rings, and their means are over the atoms other than hydrogen. The mean bond length averages each kind of bond's median, and leaves out bonds to hydrogen. The formation energy is from the elements' crystals and molecules, whose runs had their own cutoff and k-meshes, with no correction. The electrons' responses are plain r²SCAN's. The spectrum is of independent electrons on a finer mesh, with the empty bands raised by HSE06's shift. The index is at 633 nm, from ε∞ in a finite field, with that spectrum's dispersion. A defect's absorption can pull a cell's index below √ε∞.", "check_against_measurements": {"summary": "Against measurements on deposited films, at their measured densities, this method's mean error, and its root-mean-square error in a change, were: Young's modulus 15% high and 31% (9 cases, and 4 with no value); index 31% high and 76% (10 cases, and 7 with no value); dielectric constant κ 4% low and 23% (13 cases, and 1 with no value). Over amorphous materials of all sorts, they were 1% high and 2% for 50 bond lengths, and 1% high and 13% for 53 coordination numbers. The index did no better than predicting no change. No formation energy or thermal conductivity was compared.", "properties": {"Young's modulus": {"bar": "missed, with an error in a change of 31%, against a bar of 22% and 143% for predicting no change", "least_change_taken_as_resolved": "37%"}, "dielectric constant κ": {"bar": "missed, with an error in a change of 23%, against a bar of 15% and 40% for predicting no change", "least_change_taken_as_resolved": "27%"}, "mean bond length": {"bar": "missed, with an error in a change of 2.7% among films, against a bar of 2% and 22% for predicting no change", "least_change_taken_as_resolved": "4%"}, "mean coordination number": {"bar": "missed, with an error in a change of 13% (15% among films), against a bar of 10% and 69% for predicting no change", "least_change_taken_as_resolved": "17%"}}, "failed": {"refractive index": "an error in a change of 76%, against a bar of 3.5% and 18% for predicting no change"}}, "atoms_in_the_cell": {"C": 39, "N": 28, "Si": 33}, "density_g_per_cm3": 3.075, "youngs_modulus_gpa": 313.248, "mean_coordination": 3.5, "mean_bond_length_angstrom": 1.712, "formation_energy_ev_per_atom": -0.212, "pressure_gpa": 5.346, "bulk_modulus_gpa": 210.362, "shear_modulus_gpa": 125.117, "failures": [], "structure_from_the_learned_potential": {"cubic_cell_side_angstrom": 9.883, "positions_angstrom": {"C": [[0.8, 5.12, 2.653], [5.807, 1.55, 3.659], [4.309, 5.825, 4.327], [7.269, 5.208, 6.604], [2.242, 7.185, 3.155], [7.456, 9.168, 5.192], [0.008, 8.574, 7.834], [5.647, 5.204, 4.715], [3.73, 6.604, 9.054], [2.814, 3.779, 4.304], [1.545, 8.588, 7.871], [6.271, 2.375, 4.677], [1.552, 0.067, 5.858], [4.248, 0.317, 2.408], [3.796, 0.01, 7.091], [4.535, 6.62, 7.794], [6.13, 8.58, 5.506], [1.99, 1.235, 5.236], [1.815, 2.996, 3.6], [3.354, 3.298, 5.601], [0.767, 8.814, 5.303], [7.413, 3.38, 8.15], [2.754, 2.049, 6.105], [6.104, 7.318, 6.161], [2.219, 9.805, 7.177], [2.056, 5.819, 3.137], [9.125, 9.719, 7.894], [4.834, 1.62, 2.625], [5.555, 7.52, 7.487], [3.037, 1.284, 7.358], [3.139, 5.035, 3.8], [6.498, 3.651, 1.947], [1.449, 0.52, 2.932], [6.443, 6.003, 5.715], [1.785, 1.575, 3.893], [9.027, 7.363, 7.478], [0.984, 3.62, 2.68], [6.67, 4.054, 7.036], [4.193, 9.307, 3.558]], "N": [[7.73, 6.126, 2.84], [0.259, 4.269, 6.886], [4.842, 7.302, 1.767], [0.259, 2.839, 1.757], [2.937, 9.087, 0.464], [3.081, 3.8, 8.188], [8.513, 1.312, 3.398], [5.6, 9.189, 9.727], [8.172, 8.072, 0.428], [3.396, 7.893, 5.629], [1.573, 4.593, 0.132], [6.974, 9.113, 2.277], [7.636, 1.127, 0.067], [9.522, 8.15, 2.608], [7.535, 3.811, 1.238], [0.086, 0.256, 0.781], [2.188, 5.914, 6.461], [6.385, 0.746, 7.524], [8.739, 1.915, 6.179], [8.981, 5.517, 9.649], [6.568, 5.942, 9.61], [8.355, 4.083, 4.141], [2.529, 2.001, 0.411], [4.307, 4.588, 0.836], [1.004, 7.272, 0.378], [9.339, 6.444, 5.072], [0.116, 2.394, 8.866], [5.044, 2.225, 9.564]], "Si": [[3.859, 6.326, 6.097], [6.546, 1.887, 8.815], [4.372, 9.288, 5.371], [5.356, 3.578, 5.699], [7.075, 9.497, 0.598], [2.349, 7.854, 9.349], [8.956, 8.045, 5.633], [4.511, 8.861, 1.093], [2.587, 0.575, 1.429], [2.052, 4.273, 6.835], [7.87, 0.463, 6.68], [7.897, 7.672, 2.269], [7.155, 0.266, 3.602], [9.831, 8.454, 0.949], [7.594, 4.524, 9.611], [3.135, 4.9, 9.477], [1.846, 7.594, 6.256], [4.028, 7.458, 3.357], [4.915, 2.978, 1.297], [1.107, 2.975, 0.25], [6.869, 4.689, 3.444], [1.09, 8.58, 3.486], [9.779, 1.226, 2.279], [0.484, 5.678, 0.753], [9.163, 2.988, 7.476], [8.13, 2.488, 4.657], [9.17, 5.508, 3.676], [9.239, 0.939, 9.286], [8.0, 6.85, 9.057], [5.35, 9.294, 7.996], [3.477, 2.251, 8.834], [9.131, 5.686, 6.616], [5.039, 6.149, 0.51]]}}, "structure_relaxed_by_dft": {"cubic_cell_side_angstrom": 9.883, "positions_angstrom": {"C": [[0.839, 5.126, 2.65], [5.814, 1.561, 3.662], [4.337, 5.816, 4.3], [7.247, 5.178, 6.607], [2.262, 7.208, 3.176], [7.417, 9.142, 5.18], [9.875, 8.563, 7.846], [5.683, 5.205, 4.652], [3.74, 6.621, 9.086], [2.888, 3.777, 4.294], [1.521, 8.581, 7.86], [6.313, 2.364, 4.669], [1.508, 0.101, 5.858], [4.25, 0.337, 2.414], [3.746, 0.073, 7.033], [4.524, 6.67, 7.811], [6.053, 8.526, 5.436], [1.889, 1.312, 5.269], [1.857, 3.013, 3.606], [3.499, 3.264, 5.494], [0.771, 8.823, 5.293], [7.391, 3.371, 8.183], [2.533, 2.254, 6.215], [6.074, 7.28, 6.16], [2.171, 9.825, 7.181], [2.091, 5.824, 3.151], [9.118, 9.715, 7.867], [4.852, 1.641, 2.61], [5.597, 7.505, 7.52], [2.971, 1.302, 7.377], [3.174, 5.052, 3.765], [6.534, 3.648, 1.912], [1.449, 0.532, 2.937], [6.389, 5.979, 5.729], [1.778, 1.591, 3.921], [9.004, 7.364, 7.493], [1.017, 3.628, 2.694], [6.667, 4.036, 7.063], [4.184, 9.368, 3.571]], "N": [[7.768, 6.135, 2.844], [0.198, 4.289, 6.92], [4.848, 7.325, 1.785], [0.293, 2.843, 1.773], [2.935, 9.109, 0.46], [3.133, 3.802, 8.179], [8.528, 1.282, 3.402], [5.592, 9.186, 9.709], [8.176, 8.072, 0.431], [3.384, 7.867, 5.648], [1.569, 4.593, 0.096], [6.969, 9.107, 2.265], [7.646, 1.089, 0.035], [9.539, 8.155, 2.601], [7.644, 3.766, 1.276], [0.108, 0.251, 0.769], [2.207, 5.82, 6.435], [6.362, 0.754, 7.514], [8.73, 1.915, 6.2], [8.975, 5.527, 9.655], [6.566, 5.927, 9.643], [8.376, 4.064, 4.116], [2.521, 2.005, 0.421], [4.296, 4.584, 0.833], [1.011, 7.268, 0.382], [9.351, 6.441, 5.081], [0.088, 2.405, 8.885], [5.043, 2.199, 9.577]], "Si": [[3.887, 6.281, 6.111], [6.539, 1.872, 8.819], [4.364, 9.272, 5.386], [5.37, 3.574, 5.656], [7.065, 9.48, 0.591], [2.349, 7.859, 9.349], [8.94, 8.054, 5.607], [4.511, 8.878, 1.091], [2.583, 0.591, 1.441], [1.999, 4.113, 6.83], [7.835, 0.453, 6.655], [7.917, 7.683, 2.283], [7.141, 0.245, 3.608], [9.839, 8.452, 0.938], [7.602, 4.501, 9.659], [3.136, 4.906, 9.456], [1.823, 7.516, 6.236], [4.07, 7.468, 3.39], [4.936, 2.998, 1.287], [1.102, 2.979, 0.249], [6.9, 4.693, 3.398], [1.102, 8.596, 3.478], [9.79, 1.216, 2.276], [0.489, 5.673, 0.745], [9.128, 3.0, 7.493], [8.165, 2.467, 4.649], [9.201, 5.497, 3.676], [9.256, 0.923, 9.272], [7.976, 6.85, 9.072], [5.326, 9.305, 7.963], [3.472, 2.244, 8.851], [9.107, 5.691, 6.635], [5.03, 6.155, 0.534]]}}, "run_times": ["melt and quenches on learned NEPs in LAMMPS, and an anneal on PET-MAD-S 1.6, 6 runs (100 atoms): 2,754 to 2,842 s each on 4 vCPUs (Intel Xeon).", "r²SCAN+rVV10 relaxation in VASP, 5 runs (100 atoms): 392 to 563 s each on 16 vCPUs (AMD EPYC, Intel Xeon).", "r²SCAN response to a field in VASP, 2 runs (100 atoms): 802 to 1,698 s each on 16 vCPUs (AMD EPYC, Intel Xeon).", "r²SCAN+rVV10 force constants in VASP, with no result: 340 s on 16 vCPUs (AMD EPYC).", "r²SCAN+rVV10 elastic constants in VASP, 5 runs (100 atoms): 531 to 828 s each on 16 vCPUs (AMD EPYC, Intel Xeon).", "HSE06 levels in VASP, 3 runs (100 atoms): 69 to 704 s each on 16 vCPUs (AMD EPYC, Intel Xeon).", "r²SCAN optical spectrum in VASP, 3 runs (100 atoms): 291 to 331 s each on 16 vCPUs (AMD EPYC, Intel Xeon).", "r²SCAN response to a field in VASP, with no result: 47 s on 16 vCPUs (AMD EPYC).", "r²SCAN+rVV10 force constants in VASP (100 atoms): 542 s on 16 vCPUs (AMD EPYC)."]}